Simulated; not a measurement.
{"material": "amorphous P₁₄Se₈₆", "family": "selector and phase-change alloys", "design": {"base": "Se", "second": "P", "second_percent": 14, "third": null, "third_percent": 0, "fourth": null, "fourth_percent": 0}, "nominal_atomic_percent": {"P": 14.0, "Se": 86.0}, "method": "A learned potential (a NEP) cooled 6 melts of about 100 atoms (starting temperature 1200 K) at 0.7 K/ps, under 0.3 GPa, and another, PET-MAD, annealed them. r²SCAN+rVV10 then relaxed each glass's atoms and volume at 0 K. The melts were cooled under a load, which was chosen to bring six trial glasses near their measured densities. So fast a quench leaves more disorder than a real glass has, and the composition may really crystallise or unmix. The cells were relaxed in r²SCAN+rVV10 at one k-point, without spin, first by VASP and then more tightly by our DFT code, which moved a cell's atoms by up to 1.42 Å. The density, the neighbours, the spectrum and HSE06's levels are our DFT code's, of the cells as it left them. The moduli, the formation energy and any dielectric constant are VASP's, of the cells as VASP had left them. A cell counts as relaxed if no force is over 0.15 eV/Å. A learned potential proposes how the ions follow a strain or a field, and directions in which it slides are pinned. That can leave one cell's modulus a fifth too high. The moduli are Voigt's averages, an upper bound. Neighbours are counted within 0.4 Å of the sum of their covalent radii but not across four-membered rings, and their means are over the atoms. The mean bond length averages each kind of bond's median. The formation energy is from the elements' crystals and molecules, whose runs had their own cutoff and k-meshes, with no correction. The electrons' responses are plain r²SCAN's. The spectrum is our DFT code's, of independent electrons on a 2×2×2 mesh, with the empty bands raised by HSE06's shift. Tauc's line is fitted where α is 100,000 to 400,000 per cm. The index is at 1550 nm, from that spectrum alone. The index leaves out the defects' absorption, below the Tauc gap or under 0.25 eV in r²SCAN. From that cut up to the foot of the range of Tauc's fit, or to 0.2 eV above the cut if that is higher, ε₂ is capped by a curve of Tauc's form, (1 − cut/E)², which is scaled to meet the spectrum there, so that ε₂ falls to zero with no step. That shape is a choice. The index's standard error holds the cut and the cap still. A nearly gapless cell's index can be a fifth from the others'. The gap between a cell's HSE06 levels is left out where its gap at Γ in r²SCAN+rVV10 is under 0.25 eV, as such a cell may have a lower state with spin. In plain r²SCAN the mean gap of the cells whose HSE06 gaps are given is 0.97 eV at Γ, but 0.88 eV on the spectrum's mesh, so a gap at Γ can overstate a cell's band gap.", "check_against_measurements": {"summary": "Against measurements on chalcogenide films and glasses, this method's mean error, and its root-mean-square error in a change, were: density 3% low and 4% (32 cases, and 1 with no value); Young's modulus 14% low and 20% (32 cases); index 7% high and 11% (18 cases); dielectric constant κ 4% high and 24% (8 cases, and 2 with no value); Tauc gap 22% low and 29% (27 cases). Over amorphous materials of all sorts, they were 1% high and 2% for 50 bond lengths, and 1% high and 13% for 53 coordination numbers. Between like materials the Tauc gap did no better than predicting no change. There were too few cases to judge dielectric constant κ. No formation energy or thermal conductivity was compared. The check didn't have the cap on the spectrum, or our DFT code's relaxation, spectra and levels, so the errors with those are untested.", "properties": {"density": {"bar": "met", "least_change_taken_as_resolved": "10%"}, "Young's modulus": {"bar": "missed, with an error in a change of 20%, against a bar of 13% and 44% for predicting no change", "least_change_taken_as_resolved": "22%"}, "refractive index": {"bar": "missed, with an error in a change of 11%, against a bar of 3.5% and 22% for predicting no change", "least_change_taken_as_resolved": "13%"}, "mean bond length": {"bar": "missed, with an error in a change of 2.7% among films, against a bar of 2% and 22% for predicting no change", "least_change_taken_as_resolved": "4%"}, "mean coordination number": {"bar": "missed, with an error in a change of 13% (15% among films), against a bar of 10% and 69% for predicting no change", "least_change_taken_as_resolved": "17%"}}, "failed": {"Tauc gap, between like materials": "an error in a change of 29%, against a bar of 9% and 24% for predicting no change"}}, "density_g_per_cm3": {"mean": 4.03, "standard_error": 0.026, "cells": 6}, "youngs_modulus_gpa": null, "refractive_index": {"mean": 2.697, "standard_error": 0.027, "cells": 6}, "static_dielectric_constant": {"mean": 9.194, "standard_error": 0.071, "cells": 2}, "tauc_gap_ev": {"mean": 1.46, "standard_error": 0.051, "cells": 6}, "mean_coordination": {"mean": 2.14, "standard_error": 0.005, "cells": 6}, "mean_bond_length_angstrom": {"mean": 2.326, "standard_error": 0.002, "cells": 6}, "formation_energy_ev_per_atom": {"mean": 0.068, "standard_error": 0.003, "cells": 6}, "reuss_lower_bound_on_youngs_modulus_gpa": null, "neighbours": {"P": {"P": {"number": 0.095, "median_distance_angstrom": 2.274}, "Se": {"number": 3.333, "median_distance_angstrom": 2.289}}, "Se": {"P": {"number": 0.543, "median_distance_angstrom": 2.289}, "Se": {"number": 1.388, "median_distance_angstrom": 2.355}}}, "spectrum": {"note": "Near and below the gap it includes the defect states that so fast a quench leaves. There one cell's transition can dominate, and so coarse a mesh can exaggerate it.", "photon_energy_ev": [0.5, 1.0, 1.5, 2.0, 2.5, 3.0, 3.5, 4.0, 4.5], "epsilon_2": [0.0, 0.891, 0.833, 1.912, 4.993, 7.097, 8.039, 7.973, 7.446]}, "each_cells_hse06_gap_between_levels_at_gamma_ev": [1.765, 1.357, null, 0.528, 1.699, 1.702], "hse06_shift_of_the_spectrum_ev": 0.53, "each_cells_refractive_index": [2.68, 2.728, 2.688, 2.807, 2.669, 2.606], "notes_on_the_results": {"why_null": "Values of youngs_modulus_gpa and reuss_lower_bound_on_youngs_modulus_gpa that aren't known to be sound are left out.", "remarks": ["Cell 3 gave no response to a field. As VASP had left it, its gap in r²SCAN is under 0.25 eV, which is too narrow for a finite field.", "Cell 4 gave no elastic constants. The learned potential, which proposes the ions' moves, kept sliding into other minima.", "Cell 4 gave no response to a field. As VASP had left it, its ε∞ was very uneven or far too large, as a level in the gap can make it, and is left out.", "HSE06's highest filled and lowest empty levels at Γ may be a defect's.", "HSE06's shift is how much further apart it puts the six levels on each side of the gap, on average, than r²SCAN does.", "Tauc's line is fitted to the cells' mean r²SCAN spectrum of independent electrons, raised by HSE06's shift, where α is 100,000 to 400,000 cm⁻¹.", "The cells that have a spectrum have a mean density of 4.030 g/cm³.", "The index depends on the place and the shape of its cut. With a linear ramp from 0.2 eV below the cut to 0.2 eV above it, in place of the cap, it would be 2.726."]}, "run_times": ["melt and quench on a learned NEP in LAMMPS, and an anneal on PET-MAD-S 1.6, 6 runs (100 atoms): 734 to 847 s each on 4 vCPUs (AMD EPYC, Intel Xeon).", "r²SCAN+rVV10 relaxation in our DFT code, 6 runs (100 atoms): 146 to 280 s each on 8 vCPUs (AMD EPYC).", "r²SCAN optical spectrum and HSE06 levels in our DFT code, 6 runs (100 atoms): 108 to 188 s each on 16 vCPUs (AMD EPYC)."]}